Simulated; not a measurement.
{"formula": "Sc7Cl10", "space_group": "C2/m", "property": "relaxed structure and formation energy", "method": {"name": "r²SCAN", "program": "dft", "known_error": "On layered and molecular crystals in our tests, it missed measured formation enthalpies by 0.09 eV per atom on average, and without dispersion forces made volumes 4% too large. Its competing phases and elements may have used any of our builds. Put on one zero, their energies agreed within 0.13 meV per atom in nine of ten, but about one magnetic run in fifty ended in another state."}, "notes": ["The hull is built from a list of measured and predicted phases of these elements, in the same method. Most of those were relaxed by a learned potential and then loosely by DFT, which in a few left the potential's cell as it was.", "In our tests the cohesive energies of 22 transition metals missed by 0.4 eV per atom on average, and a compound carries its elements' errors in proportion.", "A label such as Sc1 counts that element's sites, in the structure's order.", "The formation energy is relative to hcp Sc (ferromagnetic in r²SCAN, unlike the real metal; the moments lower that metal by about 40 meV per Sc atom) and Cl₂ molecules.", "Our list of phases has no other structure of this formula, so none was compared.", "r²SCAN can choose the wrong magnetic order, or give one to a crystal that really has none."], "caution": "Some of these results are doubtful; see the notes after them.", "values": {"formation_energy_eV_per_atom": -1.981, "energy_above_hull_meV_per_atom": 16, "cohesive_energy_eV_per_atom": 4.4, "band_gap_eV": 0.2, "gap_is_direct": true, "least_direct_gap_eV": 0.2, "density_g_per_cm3": 2.67, "volume_Å3_per_atom": 24.44, "magnetic_order": "ferrimagnetic", "kind_of_order_is_decided_in_this_method": false, "net_moment_μB_per_formula_unit": 0.5, "dimensions_of_bonding": 2, "is_polar": false, "nearest_neighbours_Å": {"Sc–Cl": 2.44}, "neighbours": {"Sc1": "6 Cl (4 at 2.52 and 2 at 2.60 Å) [ScCl₆ octahedron]", "Sc2": "3 Cl (1 at 2.62 and 2 at 2.69 Å) and 9 Sc at 3.15 to 3.55 Å", "Sc3": "5 Cl (2 at 2.57, 2 at 2.62 and 1 at 3.32 Å) and 7 Sc at 3.15 to 3.55 Å", "Sc4": "4 Cl (1 at 2.44, 1 at 2.49 and 2 at 2.61 Å) and 6 Sc (2 at 3.27, 2 at 3.28 and 2 at 3.55 Å)", "Cl1, Cl2 and Cl4": "3 Sc at 2.44 to 2.69 Å", "Cl3": "3 Sc (1 at 2.49 and 2 at 2.62 Å)", "Cl5": "3 Sc (2 at 2.52 and 1 at 3.32 Å, the nearest two 90° apart)"}, "lowest_mixture_of_other_formulas": [{"formula": "Sc2Cl3", "space_group": "Pbam", "share_of_atoms": 0.98, "formation_energy_eV_per_atom": -2.037, "structure_is_from": "our own calculations"}, {"formula": "Sc", "share_of_atoms": 0.02}], "energy_above_that_mixture_meV_per_atom": 16}, "measured": ["Measured at an unlisted temperature: a = 18.620 Å, b = 3.537 Å, c = 12.250 Å and β = 91.98° (Poeppelmeier and Corbett, Inorganic Chemistry 16, 1107, 1977; COD 4343684). The relaxed volume is 3.0% larger. In the measured cell, the relaxed fractional coordinates put every atom within 0.08 Å of its measured place.", "Measured: volume 23.71 Å³/atom (diffraction)."], "structure": {"cell": {"a": 18.981, "b": 3.55, "c": 12.334, "beta": 91.31}, "sites": [["Sc", "2a", 0, 0, 0], ["Sc", "4i", 0.1849, 0, 0.531], ["Sc", "4i", 0.3092, 0, 0.7048], ["Sc", "4i", 0.3316, 0, 0.2471], ["Cl", "4i", 0.1028, 0, 0.3571], ["Cl", "4i", 0.1086, 0, 0.8759], ["Cl", "4i", 0.2172, 0, 0.1449], ["Cl", "4i", 0.4121, 0, 0.4043], ["Cl", "4i", 0.4431, 0, 0.883]], "relaxed_in": "r²SCAN", "before_relaxation": {"source": "a measured one from the Crystallography Open Database", "space_group": "C2/m", "cell": {"a": 18.62, "b": 3.537, "c": 12.25, "beta": 91.98}, "sites": [["Sc", "2a", 0, 0, 0], ["Sc", "4i", 0.1836, 0, 0.5307], ["Sc", "4i", 0.3109, 0, 0.7065], ["Sc", "4i", 0.3314, 0, 0.2466], ["Cl", "4i", 0.0988, 0, 0.3548], ["Cl", "4i", 0.1098, 0, 0.8792], ["Cl", "4i", 0.215, 0, 0.1407], ["Cl", "4i", 0.4155, 0, 0.4042], ["Cl", "4i", 0.4435, 0, 0.8808]]}}, "notes_on_the_results": {"notes": ["DFT reaches this structure both by itself and after a learned potential has taken the relaxation's first steps. No distortion of lower symmetry was looked for, except any that an order of spins or orbitals brings, so the crystal may be unstable against one.", "Through its 3 to 6 Cl, each Sc shares edges with 0 to 2 Sc, and corners with 6 to 8 Sc (Sc–Cl–Sc 79 to 135°).", "The strongest bonds, judged by their lengths, form layers, and the shortest contact between those is Sc–Cl at 3.32 Å.", "The relaxed crystal is itself among the listed phases, one from the Materials Project, and the Materials Project or the COD lists a sample in its space group.", "The magnetic order is undecided, since most of the net moment is that of Sc spins, alone or in chains or layers, on which the other spins' couplings largely cancel, and no order was obtained that differs only in that these alternate.", "The pattern of the opposed spins is in doubt, since the order that was lowest in rougher runs seems to lack a change of structure by which the ground state gained.", "In its magnetic order, a distortion shifts atoms by up to 0.08 Å, which is averaged out in the structure that is given. Before that averaging, half of Sc3 has 5 Cl (4 at 2.56 to 2.64 and 1 at 3.40 Å), 1/4 has 5 Cl (4 at 2.56 to 2.63 and 1 at 3.26 Å) and 1/4 has 5 Cl (4 at 2.57 to 2.61 and 1 at 3.24 Å); Sc1 has 6 Cl (2 at 2.50, 2 at 2.53 and 2 at 2.60 Å).", "Both edges of the gap belong to the minority spin. Its gap is called direct or indirect in the zone of the magnetic cell, which is 4 times as large as the crystal's primitive cell and folds its bands.", "In r²SCAN, a gap as narrow as this crystal's is often half the real one, or less."]}, "run_times": {"relaxation_and_ground_state": ["r²SCAN single point, 13 runs: from 7 s (17 atoms, 80 k-points, light settings) to 4.4 min (68 atoms, 36 k-points, spin-polarised, light settings) on 16 vCPUs (AMD EPYC), summing to 19 min.", "r²SCAN relaxation, 12 runs (spin-polarised): from 43 s (17 atoms, 240 k-points, 2 steps) to 9.1 min (68 atoms, 24 k-points, 8 steps) on 16 vCPUs (AMD EPYC), summing to 48 min.", "r²SCAN relaxation (68 atoms, 12 k-points, spin-polarised, 4 steps): 8.5 min on 16 vCPUs (AMD EPYC).", "r²SCAN single point with band energies, 2 runs (68 atoms, 36 k-points, spin-polarised): 6.7 min (bands at 52 k-points) and 16 min (bands at 69 k-points) on 16 vCPUs (AMD EPYC).", "Together these used 26 vCPU-hours."]}}